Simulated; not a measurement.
{"formula": "Sn3Se2S2", "space_group": "C2/m", "property": "electric field gradients and quadrupole couplings", "method": {"name": "r²SCAN+rVV10", "program": "dft", "known_error": "In our tests on 74 crystals, 83 quadrupole couplings of various elements lay typically 10% from the measured ones, and within 25% four times in five, though small ones can be far off."}, "notes": ["The gradients are for atoms at rest. Vzz is the tensor's principal value of largest size. A coupling is the size of eQVzz/h, for the isotope's tabulated quadrupole moment Q (Stone, IAEA, INDC(NDS)-0833, 2021). A site's number counts its element's sites in the structure's order.", "Spin–orbit coupling is left out, which can move the gradients at and beside Sn. In our tests it moved some heavy elements' by next to nothing, and Bi's in Bi₂Se₃ by over half."], "caution": "The crystal's structure or ground state is in some doubt; see the notes after the results.", "values": {"sites": {"Sn1": {"Vzz_1e21_V_per_m2": 14.5, "asymmetry": 0.09}, "Sn2": {"Vzz_1e21_V_per_m2": -10.6, "asymmetry": 0.19}, "Se": {"Vzz_1e21_V_per_m2": -24.8, "asymmetry": 0.63}, "S": {"Vzz_1e21_V_per_m2": 4.72, "asymmetry": 0.53, "Vzz_axis": "towards a neighbouring Sn", "isotope": "33S", "quadrupole_coupling_size_MHz": 7.92, "highest_NQR_line_MHz": 4.14}}}, "structure": {"cell": {"a": 15.03, "b": 3.884, "c": 6.374, "beta": 105.11}, "sites": [["Sn", "2a", 0, 0, 0], ["Sn", "4i", 0.2492, 0, 0.2623], ["Se", "4i", 0.4203, 0, 0.72], ["S", "4i", 0.1522, 0, 0.8501]], "relaxed_in": "r²SCAN+rVV10", "starting_structure": "a calculated one from the Alexandria database"}, "ground_state": {"method": "r²SCAN+rVV10", "program": "dft", "energy_above_hull_meV_per_atom": 70, "magnetic_order": "none"}, "notes_on_the_results": {"notes": ["By Löwdin's projections, S's p orbital along the axis of Vzz holds 1.45 electrons, and the two across it 1.57 each on average. These counts move charge from anions to cations, so they compare only between sites with like neighbours, and to about 0.03 electron. In our tests an imbalance of under 0.2 electron followed the gradient poorly.", "The remaining notes are on the crystal's structure and ground state.", "The crystal's relaxation moved far from the starting structure.", "Another structure of this formula, one from Alexandria in space group C2/m too but with its atoms arranged differently, lies 26 meV per atom below the crystal.", "In r²SCAN+rVV10, a gap as narrow as this crystal's is often half the real one, or less."]}, "run_times": {"this_property": ["r²SCAN+rVV10 single point with electric field gradients (7 atoms, 225 k-points): 16 s on 4 vCPUs (AMD EPYC).", "r²SCAN+rVV10 single point (7 atoms, 225 k-points): 25 s on 4 vCPUs (AMD EPYC).", "Together these used 2.7 vCPU-minutes."]}}